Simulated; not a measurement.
{"formula": "Zr2Cr4Al3C3", "space_group": "C2/c", "property": "plasma frequency and Fermi velocity", "method": {"name": "r²SCAN", "program": "The DFT code and BoltzTraP2 26.3.1", "known_error": "In our tests on 28 metals, its plasma frequencies missed the measured ones by 13% in the median and were mostly too high, most of all in the magnets Fe and FeSn, at 1.7 and 2.6 times the measured."}, "notes": ["BoltzTraP2 interpolated the bands from 1469 irreducible k-points. The sums over the Fermi surface are at 300 K, without spin–orbit coupling. The plasma frequency is Drude's, unscreened. All electrons are taken to have one mean free path λ, which isn't calculated. Correlations that make electrons heavier are left out.", "These are the figures of the magnetic order that is given, and can change much with that order.", "The remaining notes are on the crystal's structure and ground state.", "r²SCAN puts the magnetic metals Cr, Fe and Co too low in energy beside many of their compounds, so one that has been made can seem unstable, most of all where that element is among its competing phases.", "r²SCAN can give a metal moments that are too large, or that the real one lacks, and can choose the wrong order."], "structure": {"cell": {"a": 9.053, "b": 5.232, "c": 13.275, "beta": 103.29}, "sites": [["Zr", "8f", 0.0425, 0.081, 0.887], ["Cr", "8f", 0.1084, 0.4097, 0.0756], ["Cr", "8f", 0.2283, 0.4194, 0.4243], ["Al", "4e", 0, 0.4257, 0.25], ["Al", "8f", 0.2449, 0.1601, 0.2501], ["C", "4c", 0.25, 0.25, 0], ["C", "8f", 0.0863, 0.2588, 0.4998]], "relaxed_in": "r²SCAN", "starting_structure": "a calculated one from the Open Quantum Materials Database"}, "values": {"plasma_frequency_eV": 1.71, "rms_fermi_velocity_1e5_m_per_s": 1.76, "resistivity_times_mean_free_path_1e-16_ohm_m2": 33.1, "lowest_plasma_frequency_eV": 1.21, "highest_plasma_frequency_eV": 1.92, "resistivity_times_mean_free_path_along_best_axis_1e-16_ohm_m2": 26.7, "resistivity_times_mean_free_path_along_worst_axis_1e-16_ohm_m2": 59.8}, "ground_state": {"method": "r²SCAN", "program": "dft", "energy_above_hull_meV_per_atom": 14, "magnetic_order": "antiferromagnetic"}, "notes_on_the_results": {"notes": ["The plasma frequency is 1.92 eV at 3° from a, 1.91 along b and 1.21 at 3° from the normal to the ab plane, with a root mean square of 1.71. On their own k-mesh, these sums have 0.46 states per eV and atom at the Fermi level.", "The resistivity times λ is 26.7 × 10⁻¹⁶ Ω m² along a, 27.4 along b and 59.8 normal to the ab plane, with a harmonic mean of 33.1."]}, "run_times": {"this_property": ["r²SCAN single point with band energies, 10 runs (24 atoms, 297 k-points, spin-polarised): from 79 s (bands at 70 k-points) to 5.0 min (bands at 320 k-points) on 16 vCPUs (AMD EPYC), summing to 31 min.", "BoltzTraP2, band interpolation and Boltzmann transport, 4 runs (24 atoms, 16 bands): from 6 s (70 irreducible k-points) to 19 s (1,469 irreducible k-points) on 4 vCPUs (AMD EPYC), summing to 38 s.", "Together these used 8.3 vCPU-hours."]}}